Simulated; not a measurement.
{"formula": "C24H31KN4O16", "space_group": "P-1", "property": "refractive index and optical absorption", "method": {"name": "r²SCAN+rVV10 by independent particles, moved to HSE06's gap, without excitons, local fields, phonons or spin–orbit coupling", "program": "dft", "known_error": "In our tests on 54 crystals with direct gaps over 1.2 eV, it missed the refractive index measured below the gap by 3% on average, while Abbe numbers were about a quarter too high, and absorption near the edge was often only half the measured."}, "notes": ["Local fields would lower the index and the absorption most for light polarised perpendicular to its chains.", "The onsets share the error of HSE06's gap. In our tests on 150 semiconductors to which it gave 1 to 4 eV, HSE06 missed the measured gap by 0.3 eV on average, and was up to about 1 eV too narrow in ionic ones.", "Coordinates of k are in the reciprocal axes of the conventional cell.", "The remaining notes are on the crystal's structure and ground state.", "The gap in r²SCAN+rVV10 is typically 20 to 30% too narrow, by our tests."], "values": {"refractive_index_at_long_wavelengths": 1.74, "electronic_permittivity": 3.03, "refractive_index_at_589_nm": 1.82, "refractive_index_at_589_nm_by_polarisation": {"at 32° from a": 1.53, "at 41° from c": 1.85, "at 39° from b": 2.05}, "birefringence_at_long_wavelengths": 0.398, "birefringence_at_589_nm": 0.519, "abbe_number": 10, "onset_of_direct_absorption_at_1_per_μm_eV": 3.31, "onset_above_band_gap_eV": 0.05, "onset_of_direct_absorption_at_10_per_μm_eV": 3.39, "direct_absorption_at_589_nm_per_μm": 0, "efficiency_of_an_ideal_solar_cell_0.5_μm_thick_by_direct_absorption_percent": 2.2}, "structure": {"cell": {"a": 7.216, "b": 10.307, "c": 10.088, "alpha": 82.68, "beta": 71.61, "gamma": 85.05}, "sites": [["K", "1a", 0, 0, 0], ["C", "2i", 0.0394, 0.2919, 0.6156], ["C", "2i", 0.052, 0.1875, 0.5319], ["C", "2i", 0.1436, 0.722, 0.8007], ["C", "2i", 0.1476, 0.4021, 0.5646], ["C", "2i", 0.1648, 0.3141, 0.0311], ["C", "2i", 0.1796, 0.2053, 0.3915], ["C", "2i", 0.2612, 0.8274, 0.7008], ["C", "2i", 0.2767, 0.41, 0.4299], ["C", "2i", 0.2921, 0.312, 0.3424], ["C", "2i", 0.3527, 0.2433, 0.9579], ["C", "2i", 0.4227, 0.0187, 0.691], ["C", "2i", 0.4827, 0.1041, 0.7785], ["O", "2i", 0.0361, 0.2198, 0.1201], ["O", "2i", 0.0473, 0.9159, 0.4215], ["O", "2i", 0.1266, 0.8197, 0.1732], ["O", "2i", 0.1483, 0.6078, 0.1922], ["O", "2i", 0.311, 0.1606, 0.8695], ["O", "2i", 0.3279, 0.9091, 0.7782], ["O", "2i", 0.3628, 0.6147, 0.4489], ["O", "2i", 0.4595, 0.4883, 0.7265], ["N", "2i", 0.0869, 0.7127, 0.2408], ["N", "2i", 0.4006, 0.5188, 0.3809], ["H", "1b", 0, 0, 0.5], ["H", "2i", 0.0994, 0.3666, 0.9536], ["H", "2i", 0.1161, 0.6487, 0.74], ["H", "2i", 0.1365, 0.4779, 0.6317], ["H", "2i", 0.1919, 0.3865, 0.093], ["H", "2i", 0.1861, 0.1311, 0.323], ["H", "2i", 0.1699, 0.8862, 0.6445], ["H", "2i", 0.2233, 0.6727, 0.8709], ["H", "2i", 0.3228, 0.0751, 0.64], ["H", "2i", 0.3931, 0.3217, 0.2369], ["H", "2i", 0.3852, 0.7831, 0.6228], ["H", "2i", 0.4142, 0.1844, 0.0345], ["H", "2i", 0.4593, 0.3145, 0.8956], ["H", "2i", 0.4269, 0.819, 0.2907], ["H", "2i", 0.4301, 0.9533, 0.1607], ["H", "2i", 0.4476, 0.0137, 0.3914]], "relaxed_in": "r²SCAN+rVV10", "starting_structure": "a measured one from the Crystallography Open Database"}, "ground_state": {"method": "r²SCAN+rVV10", "program": "dft", "energy_above_hull_meV_per_atom": 407, "magnetic_order": "none"}, "notes_on_the_results": {"notes": ["Every transition is moved up by 0.85 eV, which makes the least direct gap 3.25 eV, as in HSE06. That is also its band gap.", "The transition across r²SCAN+rVV10's least direct gap, at the zone-boundary point k = (0.5, 0.5, 0), is forbidden or nearly so: its Kane energy 2|p|²/m is under 0.01 eV. The first transition at that point whose mean Kane energy is 1 eV or more lies 0.21 eV higher.", "Some polarisation reaches 1 per μm at 3.29 eV, and at 3.59 eV all of them do, a spread of 0.29 eV. The first polarisation lies at 57° from a and the last at 35° from a, 87° apart.", "Up to 10 eV, the mean ε₂, smoothed by 0.1 eV, has 6 peaks, of which the lowest in energy and the most prominent are 4.5 at 3.6 eV, 2.2 at 5.5 eV, 1.2 at 6.5 eV and 1.0 at 7.5 eV.", "The remaining notes are on the crystal's structure and ground state.", "Its volume ends 8% smaller than in the measured structure from which it began. The calculation leaves out thermal and zero-point expansion."]}, "run_times": {"this_property": ["HSE06 single point with band energies (76 atoms, 18 k-points, bands at 6 k-points): 44 s on 32 vCPUs (AMD EPYC).", "r²SCAN+rVV10 single point with independent-particle optics (76 atoms, 36 k-points, 302 bands, k·p interpolation between the k-points): 79 s on 16 vCPUs (AMD EPYC).", "r²SCAN+rVV10 single point with independent-particle optics (76 atoms, 36 k-points, 1 k-point for the optics, 97 empty bands): 49 s on 16 vCPUs (AMD EPYC).", "Together these used 58 vCPU-minutes."]}}